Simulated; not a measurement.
{"formula": "Mg2AgIn", "space_group": "Pmm2", "property": "optical response and colour of a metal", "method": {"name": "r²SCAN", "program": "dft", "known_error": "In our tests on 21 metals, its reflectance near 633 nm missed the measured one by 4 percentage points in the median, but by 19 to 28 in copper, TiN and AuAl₂, and in an earlier test by 38 in VN."}, "notes": ["The spectrum is that of independent particles, without local fields or spin–orbit coupling. The free electrons' damping isn't calculated, but taken as 0.1 eV. The transitions between bands are smeared by 0.1 eV, and their lifetimes, which would smooth peaks and dips, are left out.", "A reflectance is a flat surface's at normal incidence, and the colour is that of its mirror reflection in daylight. They and ε are means over polarisations. The film is free-standing and has that mean ε, and the sunlight is AM1.5G. The sphere is far smaller than the wavelength, and a value for a range is a mean over photon energy. The dip is the lowest clear local minimum from 390 to 750 nm, and its place is only rough.", "r²SCAN puts the filled d bands of Ag too high, so any transitions from them begin too low, in a true metal by some tenths of an eV.", "The lowest plasmon is taken as the first energy at which ε₁ rises through zero with an ε₂ under 2, or under 5 if that zero is sharp. The strongest peak of energy loss can lie far higher. Over 8 eV ε₁ often grazes zero, so the plasmon can be many eV wide, and another zero could have counted. Its energy hasn't been tested against measurement."], "caution": "The crystal's structure or ground state is in some doubt; see the notes after the results.", "structure": {"cell": {"a": 3.213, "b": 4.842, "c": 5.187}, "sites": [["Mg", "1a", 0, 0, 0], ["Mg", "1b", 0, 0.5, 0.3658], ["Ag", "1c", 0.5, 0, 0.4973], ["In", "1d", 0.5, 0.5, 0.8529]], "relaxed_in": "r²SCAN", "starting_structure": "a calculated one from the Alexandria database"}, "values": {"unscreened_plasma_energy_of_free_electrons_eV": 6.59, "least_unscreened_plasma_energy_over_polarisations_eV": 5.95, "polarisation_of_plasmon_and_onset": "along a", "lowest_plasmon_eV": 10.82, "interband_onset_eV": null, "reflectance_percent": {"450 nm": 76, "550 nm": 77, "633 nm": 78, "650 nm": 79}, "permittivity_at_633_nm": {"ε1": -23, "ε2": 23}, "dip_in_reflectance": {"wavelength_nm": 440, "reflectance_percent": 76}, "interband_ε2": {"0.5 eV": 72, "0.75 eV": 73, "1 eV": 57, "1.25 eV": 46, "1.5 eV": 43, "2 eV": 22, "3 eV": 9.8, "5 eV": 1.6}, "plasmonic_quality_−ε1/ε2_at_633_nm": 0.99, "colour_CIELAB": {"L*": 90, "a*": 0, "b*": 1, "C*": 1}, "sunlight_absorbed_by_an_opaque_piece_percent": 21, "daylight_through_a_10_nm_film_percent": 17, "width_of_hyperbolic_range_eV": 0.0, "absorption_of_a_small_sphere_in_water_um2_per_um3": {"400 to 700 nm": 9.1, "700 to 1350 nm": 2.2}, "mean_interband_ε2_from_800_to_2500_nm": 57}, "ground_state": {"method": "r²SCAN", "program": "dft", "energy_above_hull_meV_per_atom": 27, "magnetic_order": "none"}, "notes_on_the_results": {"notes": ["The free electrons' plasma energy is 6.59 eV (7.3 along a, 6.5 along b and 6.0 along c). The plasmon is given for light polarised along a, where the crystal conducts best. With the transitions between bands, the lowest plasmon lies at 10.82 eV, where that polarisation's ε₁ rises through zero and ε₂, with the free electrons' part, is 0.52.", "Up to 8 eV, the mean ε₂ of the transitions between bands has a local peak of 76 at 0.4 eV. For light polarised along a, the ε₂ of the transitions between bands is already over 1 at 0.3 eV, the lowest energy that is looked at, so no onset is given. A clear window, in which it stays under 1 just above the plasmon, is looked for only where the plasmon lies under 5 eV.", "At 633 nm, depending on the polarisation, it reflects 84% along a, 74% along b and 76% along c, a contrast of 10 points.", "The absorption of a small sphere of it in water has no strong, clear peak between 0.5 and 5 eV, but rises to 268 μm² per μm³ by 5 eV. The sphere's plasmon needs ε₁ near −3.5 and a small ε₂.", "From 1.14 eV to 1.42 eV, ε₁ is negative for one polarisation and positive for another. But to count as hyperbolic it has to be larger in size than ε₂ in both, and no such range is 0.05 eV wide. Within that stretch it comes nearest at 1.24 eV, where ε is −56 + 49i along a, −33 + 50i along b and 8.6 + 44i along c.", "The remaining notes are on the crystal's structure and ground state.", "Another structure of this formula, one from Alexandria in space group P4/mmm, lies 10 meV per atom below the crystal."]}, "run_times": {"this_property": ["r²SCAN single point with independent-particle optics (4 atoms, 756 k-points, 378-point k-mesh for the optics, 51 bands, k·p interpolation between the k-points): 45 s on 4 vCPUs (AMD EPYC)."]}}